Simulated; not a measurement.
{"formula": "La2GaN3", "space_group": "C2/c", "property": "point defect", "of": {"defect": "interstitial N"}, "method": {"name": "HSE06 supercell at one k-point, with the atoms held where r²SCAN left them after a search in PBEsol, and corrected for its size", "program": "VASP 6.6.1, with our DFT code for the band gap and the permittivities, and pydefect 0.10.1 for the correction"}, "notes": ["Charges from +3 to −3 were calculated, in a supercell of 72 atoms whose images lie 10.2 Å apart. There, at one mean-value k-point, away from Γ, VASP relaxed 24 defect structures with PBEsol, and then, with r²SCAN, the best at each charge that the defect held. A relaxation stops, often at its first step in the second functional, once it is predicted to gain under 4 meV more in the first or 8 meV in the second, and that gain is counted. One that runs out of steps may have up to 50 meV left. The size correction (after Kumagai and Oba) uses a static permittivity of 35 to 42 by axis.", "Each charge's spin was chosen at a k-point that splits degenerate levels, and in PBEsol unless another came close there, so a higher one may be the true one. Only its likeliest places were calculated, so a lower one may have been missed. Only the nearest neighbours are listed, so longer bonds may be left out.", "The remaining notes are on the crystal's structure and ground state.", "The gap in r²SCAN is typically 20 to 30% too narrow, by our tests."], "caution": "Some of these results are doubtful; see the notes after them.", "structure": {"cell": {"a": 5.714, "b": 10.932, "c": 11.993, "beta": 93.48}, "sites": [["La", "8f", 0.2391, 0.1053, 0.4252], ["La", "8f", 0.2395, 0.2068, 0.8491], ["Ga", "8f", 0.2308, 0.4985, 0.3372], ["N", "4e", 0, 0.5982, 0.25], ["N", "4e", 0, 0.9926, 0.25], ["N", "8f", 0.1741, 0.3229, 0.3703], ["N", "8f", 0.2176, 0.1005, 0.0286]], "relaxed_in": "r²SCAN", "starting_structure": "a calculated one from the Materials Project"}, "values": {"host_band_gap_eV": 2.63, "stable_charges": [3, 2, -1, -3], "further_charges_may_be_stable": true, "transition_levels": [{"charges": "+3/+2", "above_valence_band_eV": 0.98, "below_conduction_band_eV": 1.65}, {"charges": "+2/-1", "above_valence_band_eV": 1.09, "below_conduction_band_eV": 1.54}, {"charges": "-1/-3", "above_valence_band_eV": 2.51, "below_conduction_band_eV": 0.12}]}, "ground_state": {"method": "r²SCAN", "program": "our DFT code", "energy_above_hull_meV_per_atom": 0, "magnetic_order": "none"}, "notes_on_the_results": {"notes": ["VASP then ran HSE06 on eight of the defect's structures and on the perfect cell, with the atoms held. Those are the states that were stable in r²SCAN or might become so, and the hybrid hasn't tested any other charge. The valence-band top is the perfect cell's highest level, moved by r²SCAN's step from its k-point to the true top, and the gap of 2.6 eV is HSE06's by our DFT code.", "As the Fermi level rises through the gap, the defect's charge goes from +3 to +2, then −1, then −3. (+3/+2) lies 0.98 eV above the valence-band top and 1.65 eV below the conduction-band bottom. (+2/−1) lies 1.09 eV above the valence-band top and 1.54 eV below the conduction-band bottom. It takes more than one electron at once, but there the charge +1 lies 0.07 eV higher and 0 lies 0.06 eV higher, so near that a negative U isn't shown. (−1/−3) lies 2.51 eV above the valence-band top and 0.12 eV below the conduction-band bottom. It takes more than one electron at once (negative U), and there the charge −2 lies 0.64 eV higher.", "Counting from the valence-band top, the study from r²SCAN's energies, in the same gap, has (+3/+1) at 0.97 eV; (+1/−1) at 1.06 eV; (−1/−3) at 2.41 eV.", "At a charge of −3, it has 4 La at 2.26 to 2.41 Å, 2 Ga at 2.58 Å and 3 N at 2.59 to 2.72 Å, and one N atom has moved 0.7 Å away from it. At a charge of −1, it has 1 N at 1.44 Å. At a charge of +2, with one unpaired electron and 73% of the atoms' spin on three N, it has 2 N at 1.41 Å. At a charge of +3, it has 2 N at 1.33 Å, and one N atom has moved 0.7 Å towards it.", "At a charge of +1, HSE06 leaves a force of 1.2 eV/Å, net of any in the perfect cell, on an atom of a localised state that misses being stable by 0.07 eV, so that state might gain up to some tenths of an eV by relaxing.", "Much of the conduction-band bottom lies on La, whose 4f levels r²SCAN misplaces, so the defect's levels are less sure than usual. That near the conduction-band bottom, and at so high a charge, (−1/−3) may not lie in the gap at all, given the error of the correction for the cell's size. The search stops at a charge of +3, though the defect has more electrons to lose. So a level may be missing where the Fermi level is low.", "HSE06 often makes so wide a gap too narrow, by a few tenths of an eV or, in the widest, by over 2 eV, so levels may lie further from one edge or both than is given, and one just inside the true gap may be missed."], "on_the_method": {"known_error": "This sort of defect wasn't checked systematically, but donors' levels deeper than 0.1 eV were 0.3 eV from measured ones on average, and anion vacancies' 0.5 eV."}}, "run_times": {"this_property": ["Our DFT code, r²SCAN single point (24 atoms, 30 k-points): 16 s on 4 vCPUs (AMD EPYC).", "Our DFT code, HSE06 single point with band energies (24 atoms, 30 k-points, bands at 3 k-points): 4.5 min on 16 vCPUs (AMD EPYC).", "Our DFT code, r²SCAN single point with band energies (24 atoms, 75 k-points, bands at 4 k-points): 12 s on 16 vCPUs (AMD EPYC).", "Our DFT code, r²SCAN DFPT Γ-point phonons, permittivity and Born charges with their ground state (24 atoms, 48 k-points, further k-points of its own for the field's response): 1.7 min on 16 vCPUs (AMD EPYC).", "pydefect, finite-size charge corrections, 42 runs: 2 to 5 s each on 4 vCPUs, summing to 1.7 min.", "Its runs, timed or not, include those on the perfect crystal, and the semilocal search for the defect's structures."]}}